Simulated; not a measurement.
{"formula": "V3Mo8", "space_group": "C2/m", "property": "orbital make-up of the electronic states", "method": {"name": "r²SCAN, with Löwdin's projections of the states", "program": "our DFT code", "known_error": "In our tests on 61 crystals, our DFT code and VASP agreed within 0.05 eV on a centre and 1 point on a share nine times in ten, but another choice of orbitals often changes a share by 10 to 60% of itself, and typically moves a centre by 0.1 eV, or by 0.3 for an early metal's d and 0.7 for a metal's p."}, "notes": ["Our DFT code projects the states on free atoms' orbitals, made orthogonal by Löwdin's method, and our own script averages over energy, so counts and shares are approximate.", "A shell's centre is the mean energy of the middle 80% of its filled states, over all its element's atoms, and its marks are the means around their 10% and 90% points. Its count includes its share of the bonds, so a formally empty shell has one too.", "Energies are from the Fermi level, and states are counted down to −17 eV. A shell may have gaps between its marks, so its centre is a mean and needn't be a level. Weight in a distant band can pull a mark far out, and the centre too.", "Densities of states are of both spins, and are converged to about 5%, except beside narrow peaks and in dips. Those at the Fermi level are averaged over about 0.1 eV, so beside a steep edge they take in its tail.", "The rest of the states lies in shells that aren't named, such as most elements' outer s, or in no orbital, as between the atoms. Most metals' empty p shells aren't projected on, so their neighbours' counts and shares take in part of that weight."], "values": {"filled_shells": {"V 3d": {"electrons_per_atom": 3.8, "centre_eV": -1.83, "lower_mark_eV": -3.8, "upper_mark_eV": -0.5}, "Mo 4d": {"electrons_per_atom": 5.2, "centre_eV": -2.61, "lower_mark_eV": -4.4, "upper_mark_eV": -0.9}}, "states_at_the_fermi_level_per_eV_per_atom": 0.51, "mean_states_per_eV_per_atom_in_ranges_from_the_fermi_level": {"−1.5 to 0 eV": 1.06, "−0.3 to 0 eV": 0.52, "0 to 0.3 eV": 0.5, "0 to 1.5 eV": 0.77}, "shares_at_the_fermi_level_percent": {"Mo 4d": 52, "V 3d": 31, "the rest": 17}, "states_at_the_fermi_level_per_eV_per_atom_of_its_element": {"V 3d": 0.58, "Mo 4d": 0.37}}, "structure": {"cell": {"a": 9.805, "b": 3.105, "c": 11.178, "beta": 105.15}, "sites": [["V", "2a", 0, 0, 0], ["V", "4i", 0.0902, 0, 0.6352], ["Mo", "4i", 0.1816, 0, 0.2734], ["Mo", "4i", 0.2731, 0, 0.909], ["Mo", "4i", 0.3646, 0, 0.5445], ["Mo", "4i", 0.4544, 0, 0.1821]], "relaxed_in": "r²SCAN", "starting_structure": "a calculated one from the Alexandria database"}, "ground_state": {"method": "r²SCAN", "program": "our DFT code", "energy_above_hull_meV_per_atom": 3, "magnetic_order": "none"}, "notes_on_the_results": {"notes": ["Within 1.5 eV of the Fermi level the density of states, per eV and atom and averaged over about 0.1 eV, is highest (1.61) at −1.30 eV. Within 1.5 eV of the Fermi level it is lowest (0.49) at +0.25 eV."]}, "run_times": {"this_property": ["Our DFT code, r²SCAN single point with density of states (11 atoms, 12×12×12 k-mesh, 23×23×23 k-mesh for the density of states): 4.2 min on 16 vCPUs (AMD EPYC)."]}}